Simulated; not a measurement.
{"formula": "CaSi2", "space_group": "R-3m", "property": "plasma frequency and Fermi velocity", "method": {"name": "r²SCAN", "program": "The DFT code and BoltzTraP2 26.3.1", "known_error": "In our tests on 28 metals, its plasma frequencies missed the measured ones by 13% in the median and were mostly too high, most of all in the magnets Fe and FeSn, at 1.7 and 2.6 times the measured."}, "notes": ["BoltzTraP2 interpolated the bands from 396 irreducible k-points. The sums over the Fermi surface are at 300 K, without spin–orbit coupling. The plasma frequency is Drude's, unscreened. All electrons are taken to have one mean free path λ, which isn't calculated. Correlations that make electrons heavier are left out."], "structure": {"cell": {"a": 3.837, "c": 15.823}, "sites": [["Ca", "3a", 0, 0, 0], ["Si", "6c", 0, 0, 0.197]], "relaxed_in": "r²SCAN", "starting_structure": "a calculated one from the Materials Project"}, "values": {"plasma_frequency_eV": 2.08, "rms_fermi_velocity_1e5_m_per_s": 3.91, "resistivity_times_mean_free_path_1e-16_ohm_m2": 53.0, "lowest_plasma_frequency_eV": 1.82, "highest_plasma_frequency_eV": 2.53, "resistivity_times_mean_free_path_along_best_axis_1e-16_ohm_m2": 49.0, "resistivity_times_mean_free_path_along_worst_axis_1e-16_ohm_m2": 55.3}, "ground_state": {"method": "r²SCAN", "program": "dft", "energy_above_hull_meV_per_atom": 0, "magnetic_order": "none"}, "notes_on_the_results": {"notes": ["The plasma frequency is 1.82 eV in the ab plane and 2.53 along c, with a root mean square of 2.08.", "The resistivity times λ is 55.3 × 10⁻¹⁶ Ω m² in the ab plane and 49.0 along c, with a harmonic mean of 53.0."]}, "run_times": {"this_property": ["r²SCAN single point with band energies, 3 runs (3 atoms, 700 k-points): from 2 s (bands at 132 k-points) to 3 s (bands at 320 k-points) on 4 vCPUs (AMD EPYC), summing to 8 s.", "BoltzTraP2, band interpolation and Boltzmann transport, 2 runs (3 atoms, 2 bands): 5 s (396 irreducible k-points) and 6 s (132 irreducible k-points) on 4 vCPUs (AMD EPYC).", "Together these used 76 vCPU-seconds."]}}